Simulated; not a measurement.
{"formula": "Sr2ZnO2Br2", "space_group": "I4/mmm", "property": "refractive index and optical absorption", "method": {"name": "r²SCAN+rVV10 by independent particles, moved to HSE06's gap, without excitons, local fields, phonons or spin–orbit coupling", "program": "dft", "known_error": "In our tests on 54 crystals with direct gaps over 1.2 eV, it missed the refractive index measured below the gap by 3% on average, while Abbe numbers were about a quarter too high, and absorption near the edge was often only half the measured."}, "notes": ["The onsets share the error of HSE06's gap. In our tests on 31 oxides and halides of Zn, Cd, Ga, In, Ge, Sn or Sb, HSE06's gap was nearly always narrower than the measured one, by 0.55 eV on average.", "Coordinates of k are in the reciprocal axes of the conventional cell.", "The remaining notes are on the crystal's structure and ground state.", "The gap of an oxide of Zn, Cd, In or tetravalent Sn in r²SCAN+rVV10 is often half the real one."], "caution": "The crystal's structure or ground state is in some doubt; see the notes after the results.", "values": {"refractive_index_at_long_wavelengths": 1.92, "electronic_permittivity": 3.69, "refractive_index_at_589_nm": 1.96, "refractive_index_at_589_nm_by_polarisation": {"across c": 1.95, "along c": 1.98}, "birefringence_at_long_wavelengths": 0.027, "birefringence_at_589_nm": 0.03, "abbe_number": 37, "onset_of_direct_absorption_at_1_per_μm_eV": 5.1, "onset_above_band_gap_eV": 1.84, "onset_of_direct_absorption_at_10_per_μm_eV": 5.62, "direct_absorption_at_589_nm_per_μm": 0, "efficiency_of_an_ideal_solar_cell_0.5_μm_thick_by_direct_absorption_percent": 0.0}, "structure": {"cell": {"a": 4.079, "c": 16.435}, "sites": [["Sr", "4e", 0, 0, 0.4015], ["Zn", "2a", 0, 0, 0], ["O", "4c", 0, 0.5, 0], ["Br", "4e", 0, 0, 0.1785]], "relaxed_in": "r²SCAN+rVV10", "starting_structure": "a calculated one, made by putting other elements into a structure from the Materials Project or the Crystallography Open Database and relaxing it with the learned potential PET-OMat"}, "ground_state": {"method": "r²SCAN+rVV10", "program": "dft", "energy_above_hull_meV_per_atom": 5, "magnetic_order": "none"}, "notes_on_the_results": {"notes": ["Every transition is moved up by 0.96 eV, which makes the least direct gap 4.81 eV, as in HSE06. The band gap in HSE06 is 3.25 eV, and without phonons nothing is absorbed between the two.", "The transition across r²SCAN+rVV10's least direct gap, at the zone-boundary point k = (0.5, 0.5, 0.5), is forbidden or nearly so: its Kane energy 2|p|²/m is under 0.01 eV. The first transition at that point whose mean Kane energy is 1 eV or more lies 2.25 eV higher.", "Some polarisation reaches 1 per μm at 5.09 eV, and at 5.24 eV all of them do, a spread of 0.15 eV. By axis, it is first reached at 5.09 eV across c and 5.24 eV along c.", "Up to 12 eV, the mean ε₂, smoothed by 0.1 eV, has peaks of 5.7 at 7.9 eV and 7.3 at 8.9 eV.", "The remaining notes are on the crystal's structure and ground state.", "The crystal's strongest bonds, judged by their lengths, formed layers before its relaxation, and now form a three-dimensional network."]}, "run_times": {"this_property": ["HSE06 single point with band energies (7 atoms, 64 k-points, bands at 1 k-point): 6 s on 16 vCPUs (AMD EPYC 9R45).", "r²SCAN+rVV10 single point with independent-particle optics (7 atoms, 147 k-points, 67 bands, k·p interpolation between the k-points): 44 s on 4 vCPUs (Intel Xeon).", "r²SCAN+rVV10 single point with independent-particle optics (7 atoms, 147 k-points, 1 k-point for the optics, 25 empty bands): 19 s on 4 vCPUs (Intel Xeon).", "Together these used 5.8 vCPU-minutes."]}}